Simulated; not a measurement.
{"material": "amorphous Al₀.₈La₀.₂O₁.₅ on monolayer WSe₂", "family": "amorphous insulators on monolayer channels", "design": {"channel": "WSe2", "host": "Al", "guest": "La", "share": 0.2, "nitrogen": 0}, "what": "one periodic stack of amorphous Al₀.₈La₀.₂O₁.₅ and monolayer WSe₂, with two interfaces", "formula": "Al43La11W12H8O85Se24", "method": "A stack is periodic, with one perfect trigonal prismatic sheet of 12 formula units between the two faces of a film of the insulator. The film was melted and quenched alone by the learned potential PET-MAD, with every mass set to 25 u, and four hydrogens on each face, which extra anions balance (two H₂O in an oxide). Restraints kept it within 21 Å, the anions apart, and each hydrogen on an anion near its face. That potential, with D3's dispersion, laid the sheet on the film and set the stack's height. Then r²SCAN+rVV10 relaxed its atoms for up to about eight steps at Γ, and r²SCAN at one other k-point lined up the sheet and the film's middle by the potentials at their atoms. The insulator's edges are medians over 6 cells of the glass alone, which PET-MAD quenched and r²SCAN relaxed. They are from PBE0 with 1/ε∞ of exact exchange, in one snapshot of PET-MAD's zero-point and 300 K vibrations. The sheet is cut from the 2H crystal, as r²SCAN+rVV10 relaxes that. Its edges are the free sheet's in HSE06, each moved as spin–orbit coupling moves r²SCAN's. The code is our DFT code, but for the crystal, the spin–orbit shifts and the glass's ε∞, which are VASP's.", "check_against_measurements": {"summary": "This method failed its check, against 20 barriers for holes by photoemission on MoS₂ and WS₂ of one or more layers. A change of insulator was 1.31 eV off (root mean square), where 0.5 was allowed and predicting no change gives 1.28. The values were 1.0 eV off, and the worst, one each of TiO₂ and ZnO, 2.5 eV. Three changes of channel on silica were 0.95 eV off, against 0.57. Six conduction edges by internal photoemission were from 0.4 eV too low to 1.4 eV too high. These figures are from before hydrogen was tethered to the anions in the melt. The channel's gap, which the barrier for electrons subtracts, is unchecked, as are the density, the permittivity and the bonds.", "properties": {}}, "caveats": ["The barriers rest on the dipoles of the film's faces, which the potential and the assumed amount of hydrogen set, and the standard errors leave that out. The potential feels no long-range field, and nothing keeps a film unpolarised. So a stack's barriers are for the film's middle, between faces whose own can differ by 2 eV. An insulator that is grown on a sheet may meet it quite differently, and its screening of the sheet's gap isn't included.", "A stack has a gap if r²SCAN gives it over 0.3 eV at its one k-point. The others are averaged in, and the mean is unsound if they are the majority.", "By our own rule, a cell is partly crystallised if its cations' strongest Bragg peak is over half a perfect crystal's. Glassy ones have 0.15 to 0.4 of it, and some lie between.", "The hybrid's gaps of these glasses can miss those of real films by about 2 eV either way. Silica's is 9.9 eV against a measured 8.9 (Afanas'ev and Stesmans, 2000).", "The quick quench leaves defects in some films, such as molecules of water, or silicon with under four anions."], "this_stack": {"electron_barrier_ev": 1.719, "hole_barrier_ev": 3.243, "r2scan_gap_at_one_k_point_ev": 2.234}, "mean_of_all_stacks": {"electron_barrier_ev": 1.882, "hole_barrier_ev": 3.079, "percent_with_a_gap": 100.0}, "partly_crystallised": false, "strongest_bragg_peak_of_the_cations": 0.251, "closest_pair_across_without_hydrogen": {"atoms": "Se–O", "angstrom": 2.92}, "hydrogens_on_no_anion": 0, "oxygens_with_two_or_more_hydrogens": 1, "quench_ps": 14.4, "structure_from_learned_potential": {"lattice_angstrom": [[11.424, 0.0, 0.0], [-5.712, 9.894, 0.0], [0.0, 0.0, 25.138]], "sites_fractional": [["W", 0.1484, 0.6406, 0.0584], ["Se", 0.8127, 0.3053, 0.9937], ["Se", 0.8166, 0.3081, 0.1261], ["W", 0.3133, 0.9727, 0.0603], ["Se", 0.9802, 0.6405, 0.9933], ["Se", 0.9816, 0.6405, 0.125], ["W", 0.1488, 0.1417, 0.0593], ["Se", 0.8124, 0.8068, 0.9941], ["Se", 0.8136, 0.8066, 0.1254], ["W", 0.3144, 0.4744, 0.0588], ["Se", 0.9815, 0.1404, 0.9927], ["Se", 0.9818, 0.1408, 0.1246], ["W", 0.4818, 0.8077, 0.0593], ["Se", 0.1478, 0.4739, 0.9923], ["Se", 0.1482, 0.4754, 0.1243], ["W", 0.4808, 0.3081, 0.0603], ["Se", 0.1474, 0.9739, 0.994], ["Se", 0.1462, 0.9736, 0.1259], ["W", 0.6467, 0.6402, 0.0595], ["Se", 0.3153, 0.3074, 0.9931], ["Se", 0.3137, 0.3085, 0.1257], ["W", 0.8136, 0.9736, 0.0594], ["Se", 0.4814, 0.6415, 0.9932], ["Se", 0.4806, 0.6406, 0.1257], ["W", 0.649, 0.1402, 0.0607], ["Se", 0.3155, 0.8086, 0.993], ["Se", 0.3136, 0.8049, 0.1252], ["W", 0.814, 0.4726, 0.0595], ["Se", 0.4812, 0.1392, 0.996], ["Se", 0.4806, 0.1405, 0.1264], ["W", 0.9801, 0.8073, 0.0594], ["Se", 0.6477, 0.4735, 0.9935], ["Se", 0.6487, 0.4747, 0.1259], ["W", 0.9814, 0.308, 0.0588], ["Se", 0.648, 0.9752, 0.9934], ["Se", 0.6478, 0.9726, 0.1262], ["Al", 0.1456, 0.1485, 0.3553], ["O", 0.555, 0.045, 0.5716], ["Al", 0.2883, 0.4532, 0.6255], ["O", 0.5479, 0.4857, 0.5198], ["O", 0.4306, 0.7341, 0.7611], ["Al", 0.4217, 0.504, 0.4092], ["O", 0.1009, 0.277, 0.7257], ["O", 0.483, 0.9621, 0.6757], ["Al", 0.5912, 0.1743, 0.8406], ["Al", 0.6633, 0.6038, 0.3755], ["Al", 0.7378, 0.3442, 0.6364], ["Al", 0.3789, 0.4302, 0.5251], ["Al", 0.6806, 0.0056, 0.82], ["O", 0.6359, 0.0041, 0.7524], ["La", 0.0994, 0.2038, 0.4766], ["O", 0.9453, 0.1539, 0.5522], ["O", 0.8194, 0.6856, 0.3382], ["La", 0.0689, 0.058, 0.8461], ["Al", 0.0349, 0.8914, 0.6491], ["O", 0.4844, 0.1512, 0.4037], ["Al", 0.0739, 0.5283, 0.4792], ["O", 0.8691, 0.3797, 0.7804], ["O", 0.8769, 0.8187, 0.682], ["O", 0.6787, 0.991, 0.4269], ["O", 0.8787, 0.379, 0.5969], ["Al", 0.2517, 0.7468, 0.4043], ["O", 0.7094, 0.2173, 0.6846], ["O", 0.348, 0.5377, 0.5647], ["O", 0.3164, 0.4178, 0.461], ["O", 0.9322, 0.4284, 0.8872], ["O", 0.0173, 0.4641, 0.6923], ["O", 0.1312, 0.2842, 0.3876], ["O", 0.0937, 0.0414, 0.4151], ["O", 0.311, 0.895, 0.7712], ["O", 0.5831, 0.2538, 0.7822], ["La", 0.7264, 0.724, 0.5071], ["O", 0.9224, 0.8178, 0.8753], ["O", 0.7715, 0.3894, 0.3741], ["La", 0.4816, 0.7766, 0.5878], ["O", 0.5658, 0.7997, 0.5057], ["Al", 0.5436, 0.8178, 0.4348], ["Al", 0.6554, 0.4281, 0.5398], ["Al", 0.3216, 0.6131, 0.818], ["La", 0.533, 0.0745, 0.4785], ["O", 0.6838, 0.1144, 0.322], ["O", 0.9639, 0.8109, 0.4842], ["Al", 0.2503, 0.7241, 0.2652], ["O", 0.8118, 0.58, 0.5449], ["O", 0.1436, 0.4904, 0.8001], ["O", 0.0886, 0.0677, 0.6292], ["O", 0.7361, 0.5786, 0.434], ["O", 0.3025, 0.8398, 0.5915], ["O", 0.5132, 0.9919, 0.8423], ["Al", 0.6882, 0.0433, 0.6828], ["Al", 0.4299, 0.5997, 0.7227], ["O", 0.0459, 0.911, 0.779], ["La", 0.9249, 0.6043, 0.8622], ["O", 0.9319, 0.5345, 0.4554], ["O", 0.7459, 0.1712, 0.8469], ["O", 0.3014, 0.1651, 0.3427], ["Al", 0.7573, 0.4367, 0.438], ["O", 0.2456, 0.9798, 0.4964], ["O", 0.8344, 0.3829, 0.2688], ["Al", 0.7176, 0.2867, 0.3165], ["O", 0.4277, 0.5734, 0.8604], ["Al", 0.9766, 0.3163, 0.5674], ["O", 0.5676, 0.6706, 0.4192], ["O", 0.2504, 0.7565, 0.3349], ["O", 0.3424, 0.5429, 0.3571], ["O", 0.3024, 0.8964, 0.2466], ["O", 0.5352, 0.2616, 0.8806], ["Al", 0.5834, 0.4796, 0.6572], ["O", 0.5638, 0.5626, 0.718], ["Al", 0.4291, 0.0049, 0.6179], ["O", 0.3445, 0.5978, 0.6648], ["O", 0.0423, 0.3262, 0.229], ["La", 0.9733, 0.6105, 0.3459], ["Al", 0.2153, 0.9187, 0.5605], ["Al", 0.467, 0.2686, 0.3607], ["O", 0.0522, 0.4497, 0.3295], ["La", 0.0918, 0.6408, 0.6247], ["O", 0.0165, 0.2374, 0.8316], ["Al", 0.0317, 0.5106, 0.759], ["Al", 0.929, 0.0575, 0.6075], ["Al", 0.2655, 0.1923, 0.61], ["O", 0.5506, 0.2478, 0.3054], ["O", 0.5258, 0.8386, 0.3515], ["O", 0.2406, 0.9506, 0.8704], ["O", 0.0407, 0.6637, 0.7748], ["Al", 0.9563, 0.6618, 0.5061], ["O", 0.0663, 0.1285, 0.2948], ["Al", 0.9116, 0.017, 0.2716], ["O", 0.2921, 0.7213, 0.8578], ["O", 0.1291, 0.8317, 0.6845], ["Al", 0.0097, 0.3027, 0.6797], ["O", 0.0543, 0.8205, 0.5888], ["O", 0.6321, 0.6284, 0.6176], ["Al", 0.4547, 0.8951, 0.7411], ["O", 0.6083, 0.3614, 0.6047], ["O", 0.3194, 0.0707, 0.6047], ["Al", 0.7412, 0.7906, 0.6415], ["O", 0.3992, 0.8406, 0.4396], ["O", 0.8262, 0.8906, 0.5859], ["Al", 0.6905, 0.9847, 0.3571], ["O", 0.7282, 0.5687, 0.8206], ["O", 0.0823, 0.6132, 0.25], ["O", 0.2527, 0.2496, 0.8171], ["O", 0.872, 0.1319, 0.6586], ["O", 0.1742, 0.5699, 0.4221], ["Al", 0.9139, 0.3092, 0.8411], ["Al", 0.335, 0.8818, 0.8422], ["Al", 0.168, 0.3365, 0.7881], ["O", 0.3703, 0.3561, 0.643], ["O", 0.5985, 0.6569, 0.3122], ["Al", 0.7205, 0.3265, 0.7399], ["O", 0.864, 0.861, 0.2433], ["La", 0.4882, 0.4096, 0.8129], ["Al", 0.1132, 0.9153, 0.4477], ["O", 0.7175, 0.4424, 0.6913], ["O", 0.7976, 0.9361, 0.3273], ["O", 0.7727, 0.9257, 0.8258], ["O", 0.3772, 0.6865, 0.2576], ["O", 0.0975, 0.6471, 0.5293], ["Al", 0.167, 0.4478, 0.3716], ["O", 0.2624, 0.2617, 0.5476], ["La", 0.4267, 0.011, 0.3269], ["Al", 0.7673, 0.7757, 0.2972], ["Al", 0.0044, 0.4391, 0.2624], ["O", 0.5129, 0.4344, 0.379], ["O", 0.8361, 0.1064, 0.2388], ["O", 0.0458, 0.3793, 0.5051], ["O", 0.1073, 0.364, 0.6185], ["O", 0.128, 0.7931, 0.4115], ["La", 0.7988, 0.7689, 0.7778], ["O", 0.3401, 0.4821, 0.7725], ["Al", 0.4582, 0.6829, 0.3145], ["Al", 0.1352, 0.8349, 0.7539], ["O", 0.6673, 0.3243, 0.4903], ["O", 0.6521, 0.8733, 0.662], ["H", 0.0926, 0.2942, 0.25], ["H", 0.7738, 0.1162, 0.2633], ["H", 0.2691, 0.9188, 0.2153], ["H", 0.9187, 0.2057, 0.231], ["H", 0.4477, 0.6128, 0.8955], ["H", 0.511, 0.2394, 0.9174], ["H", 0.8521, 0.8096, 0.899], ["H", 0.2299, 0.9416, 0.9085]]}, "structure_after_r2scan": {"lattice_angstrom": [[11.424, 0.0, 0.0], [-5.712, 9.894, 0.0], [0.0, 0.0, 25.138]], "sites_fractional": [["W", 0.1009, 0.6127, 0.0583], ["Se", 0.7659, 0.278, 0.9928], ["Se", 0.7694, 0.2802, 0.1265], ["W", 0.2659, 0.9447, 0.0603], ["Se", 0.9322, 0.6132, 0.9937], ["Se", 0.934, 0.6124, 0.1256], ["W", 0.1023, 0.1135, 0.0594], ["Se", 0.7656, 0.7789, 0.9936], ["Se", 0.7661, 0.7788, 0.1265], ["W", 0.2666, 0.446, 0.0591], ["Se", 0.9342, 0.112, 0.9926], ["Se", 0.9355, 0.1136, 0.1247], ["W", 0.4345, 0.7804, 0.0598], ["Se", 0.1012, 0.4459, 0.9917], ["Se", 0.1005, 0.4482, 0.1245], ["W", 0.4338, 0.2807, 0.0601], ["Se", 0.1007, 0.9462, 0.9936], ["Se", 0.0996, 0.946, 0.1267], ["W", 0.6004, 0.6123, 0.0598], ["Se", 0.2681, 0.2798, 0.9926], ["Se", 0.2669, 0.2805, 0.1263], ["W", 0.7667, 0.9454, 0.0597], ["Se", 0.4341, 0.6138, 0.9937], ["Se", 0.4333, 0.6123, 0.1262], ["W", 0.6026, 0.1128, 0.0605], ["Se", 0.2685, 0.7806, 0.9928], ["Se", 0.2658, 0.7766, 0.1257], ["W", 0.766, 0.4442, 0.0595], ["Se", 0.4341, 0.1118, 0.9954], ["Se", 0.4342, 0.1132, 0.1264], ["W", 0.9329, 0.7803, 0.0598], ["Se", 0.6, 0.446, 0.9931], ["Se", 0.6011, 0.4463, 0.1265], ["W", 0.9343, 0.2806, 0.0586], ["Se", 0.6009, 0.9467, 0.9932], ["Se", 0.6011, 0.9453, 0.127], ["Al", 0.1638, 0.1595, 0.3554], ["O", 0.5714, 0.0562, 0.5754], ["Al", 0.2949, 0.4557, 0.6252], ["O", 0.5617, 0.4945, 0.5178], ["O", 0.4397, 0.7404, 0.7616], ["Al", 0.4388, 0.5166, 0.4097], ["O", 0.103, 0.2773, 0.7266], ["O", 0.4972, 0.9792, 0.6819], ["Al", 0.5893, 0.1674, 0.836], ["Al", 0.6783, 0.6135, 0.3726], ["Al", 0.7485, 0.3523, 0.6363], ["Al", 0.3925, 0.4367, 0.5246], ["Al", 0.704, 0.0118, 0.8167], ["O", 0.6648, 0.0056, 0.7495], ["La", 0.1115, 0.2159, 0.4754], ["O", 0.9524, 0.1601, 0.5501], ["O", 0.8337, 0.6931, 0.3344], ["La", 0.0608, 0.0529, 0.845], ["Al", 0.0349, 0.888, 0.6434], ["O", 0.5016, 0.1631, 0.4063], ["Al", 0.0886, 0.542, 0.4811], ["O", 0.8744, 0.3826, 0.7824], ["O", 0.8804, 0.8171, 0.6796], ["O", 0.6998, 0.0024, 0.4271], ["O", 0.8876, 0.3856, 0.5964], ["Al", 0.2701, 0.7608, 0.4047], ["O", 0.7244, 0.2269, 0.6845], ["O", 0.3567, 0.54, 0.5647], ["O", 0.3304, 0.4304, 0.4608], ["O", 0.9257, 0.4271, 0.8897], ["O", 0.0232, 0.4636, 0.6934], ["O", 0.1485, 0.2962, 0.3863], ["O", 0.1118, 0.0544, 0.416], ["O", 0.3066, 0.8914, 0.7695], ["O", 0.5896, 0.2567, 0.7797], ["La", 0.7434, 0.7336, 0.5019], ["O", 0.9311, 0.8151, 0.8811], ["O", 0.798, 0.4037, 0.3775], ["La", 0.4924, 0.7797, 0.5847], ["O", 0.5815, 0.8099, 0.5045], ["Al", 0.5606, 0.8309, 0.4336], ["Al", 0.671, 0.4417, 0.5408], ["Al", 0.3296, 0.6162, 0.8179], ["La", 0.5576, 0.0916, 0.4805], ["O", 0.7052, 0.1285, 0.3237], ["O", 0.9838, 0.8243, 0.485], ["Al", 0.269, 0.7371, 0.265], ["O", 0.8239, 0.5953, 0.5468], ["O", 0.1503, 0.4935, 0.8015], ["O", 0.0974, 0.0684, 0.6257], ["O", 0.7535, 0.5928, 0.4309], ["O", 0.3214, 0.8493, 0.5951], ["O", 0.5147, 0.984, 0.8263], ["Al", 0.6984, 0.0494, 0.6802], ["Al", 0.434, 0.6049, 0.7224], ["O", 0.0433, 0.9044, 0.7786], ["La", 0.9279, 0.606, 0.8607], ["O", 0.9535, 0.5614, 0.4606], ["O", 0.7441, 0.167, 0.8475], ["O", 0.3192, 0.1736, 0.3434], ["Al", 0.7834, 0.4579, 0.4405], ["O", 0.2642, 0.985, 0.4978], ["O", 0.8532, 0.3964, 0.2709], ["Al", 0.7395, 0.3012, 0.3196], ["O", 0.439, 0.5786, 0.8591], ["Al", 0.9839, 0.3229, 0.5661], ["O", 0.5846, 0.6831, 0.4184], ["O", 0.2726, 0.7679, 0.3351], ["O", 0.3593, 0.5574, 0.3582], ["O", 0.323, 0.9097, 0.2464], ["O", 0.52, 0.2389, 0.8776], ["Al", 0.5925, 0.4877, 0.6567], ["O", 0.5706, 0.5708, 0.7173], ["Al", 0.4452, 0.0145, 0.622], ["O", 0.3429, 0.5996, 0.665], ["O", 0.0599, 0.3371, 0.2319], ["La", 0.9922, 0.6262, 0.347], ["Al", 0.235, 0.9249, 0.5618], ["Al", 0.4837, 0.2791, 0.3628], ["O", 0.0709, 0.4649, 0.3308], ["La", 0.1183, 0.6448, 0.6299], ["O", 0.015, 0.2394, 0.8324], ["Al", 0.0374, 0.51, 0.7601], ["Al", 0.939, 0.0627, 0.6048], ["Al", 0.2759, 0.1962, 0.6091], ["O", 0.5723, 0.2622, 0.3088], ["O", 0.5451, 0.8519, 0.3522], ["O", 0.256, 0.9563, 0.8739], ["O", 0.0442, 0.6631, 0.7731], ["Al", 0.9835, 0.6876, 0.5184], ["O", 0.0832, 0.1353, 0.2949], ["Al", 0.9276, 0.0275, 0.2713], ["O", 0.2991, 0.7228, 0.8583], ["O", 0.1283, 0.8308, 0.6816], ["Al", 0.0153, 0.3032, 0.679], ["O", 0.0662, 0.8175, 0.5842], ["O", 0.6334, 0.6336, 0.6167], ["Al", 0.473, 0.9118, 0.7482], ["O", 0.6193, 0.3719, 0.6049], ["O", 0.3317, 0.0758, 0.6064], ["Al", 0.7483, 0.7955, 0.6382], ["O", 0.4182, 0.8561, 0.4395], ["O", 0.8449, 0.8939, 0.5841], ["Al", 0.7108, 0.9971, 0.3574], ["O", 0.7289, 0.5682, 0.8189], ["O", 0.1011, 0.6262, 0.2503], ["O", 0.2516, 0.2513, 0.8189], ["O", 0.8816, 0.1354, 0.6561], ["O", 0.1898, 0.5845, 0.4235], ["Al", 0.9116, 0.3094, 0.8436], ["Al", 0.3337, 0.8786, 0.8397], ["Al", 0.169, 0.3381, 0.7891], ["O", 0.3761, 0.3589, 0.6434], ["O", 0.6134, 0.6685, 0.3115], ["Al", 0.7304, 0.3343, 0.7394], ["O", 0.8774, 0.8734, 0.2407], ["La", 0.4862, 0.4051, 0.8136], ["Al", 0.1325, 0.9277, 0.4485], ["O", 0.7271, 0.4505, 0.6914], ["O", 0.8148, 0.9449, 0.327], ["O", 0.7948, 0.9317, 0.8266], ["O", 0.3974, 0.7016, 0.2572], ["O", 0.1193, 0.6536, 0.5349], ["Al", 0.1845, 0.4622, 0.3731], ["O", 0.277, 0.2671, 0.5465], ["La", 0.4448, 0.0236, 0.3273], ["Al", 0.7818, 0.785, 0.2945], ["Al", 0.0229, 0.4527, 0.2638], ["O", 0.5272, 0.4453, 0.3787], ["O", 0.8513, 0.1189, 0.2408], ["O", 0.0535, 0.3872, 0.5038], ["O", 0.114, 0.3678, 0.6179], ["O", 0.1504, 0.8131, 0.4086], ["La", 0.7962, 0.7622, 0.7732], ["O", 0.3444, 0.4843, 0.7718], ["Al", 0.4741, 0.6959, 0.3149], ["Al", 0.1342, 0.833, 0.7511], ["O", 0.689, 0.3415, 0.4915], ["O", 0.6609, 0.8821, 0.6554], ["H", 0.1093, 0.3044, 0.253], ["H", 0.7909, 0.1292, 0.2664], ["H", 0.2789, 0.9323, 0.2193], ["H", 0.934, 0.2174, 0.2332], ["H", 0.4589, 0.6184, 0.894], ["H", 0.4688, 0.1935, 0.9091], ["H", 0.8533, 0.8093, 0.8987], ["H", 0.2203, 0.9181, 0.9084]]}, "definitions": "The barrier for holes is the channel's valence edge less the insulator's, and that for electrons is the insulator's conduction edge less the channel's. By our own rule, the glass's valence edge passes over one filled level for every 20 anions, which in oxides usually puts it 0.2 to 0.7 eV under the highest, and with nitrogen can put it further. Its conduction edge passes over up to as many empty levels that are spread over fewer than ten atoms.", "run_times": ["r²SCAN and HSE06 on the channel in our DFT code, 2 runs (3 to 12 atoms): 24 to 45 s each on 16 vCPUs (AMD EPYC, Intel Xeon).", "melt, quench and vibrations of the glass with PET-MAD, 6 runs (115 atoms): 1,783 to 2,730 s each on 4 vCPUs (AMD EPYC).", "r²SCAN relaxation of the glass in our DFT code, 6 runs (115 atoms): 101 to 402 s each on 16 vCPUs (AMD EPYC, Intel Xeon).", "levels of the glass in our DFT code, once with HSE06 and twice with dielectric-dependent PBE0, 6 runs (115 atoms): 206 to 384 s each on 16 vCPUs (AMD EPYC, Intel Xeon).", "melt and quench of the film with PET-MAD, 16 runs (147 atoms): 1,744 to 4,597 s each on 4 vCPUs (AMD EPYC).", "relaxation of the sheet on the film with PET-MAD and D3, 16 runs (183 atoms): 332 to 1,284 s each on 4 vCPUs (AMD EPYC, Intel Xeon).", "r²SCAN+rVV10 relaxation of the stack in our DFT code, 16 runs (183 atoms): 75 to 188 s each on 16 vCPUs (AMD EPYC, Intel Xeon)."]}